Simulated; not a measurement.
{"formula": "Ca2Pt4P3", "space_group": "I-4m2", "property": "electric field gradients and quadrupole couplings", "method": {"name": "r²SCAN", "program": "dft", "known_error": "In our tests on 74 crystals, 83 quadrupole couplings of various elements lay typically 10% from the measured ones, and within 25% four times in five, though small ones can be far off."}, "notes": ["The gradients are for atoms at rest. Vzz is the tensor's principal value of largest size. A coupling is the size of eQVzz/h, for the isotope's tabulated quadrupole moment Q (Stone, IAEA, INDC(NDS)-0833, 2021). A site's number counts its element's sites in the structure's order.", "Spin–orbit coupling is left out, which can move the gradients at and beside Pt. In our tests it moved some heavy elements' by next to nothing, and Bi's in Bi₂Se₃ by over half."], "caution": "Some of these results are doubtful; see the notes after them.", "values": {"sites": {"Ca": {"Vzz_1e21_V_per_m2": 0.49, "asymmetry": 0.81, "Vzz_axis": "at right angles to c", "isotope": "43Ca", "quadrupole_coupling_size_MHz": 0.483, "highest_NQR_line_MHz": 0.096}, "Pt1": {"Vzz_1e21_V_per_m2": null}, "Pt2": {"Vzz_1e21_V_per_m2": null}, "P1": {"Vzz_1e21_V_per_m2": 2.67, "asymmetry": 0.0}, "P2": {"Vzz_1e21_V_per_m2": -0.64, "asymmetry": 0.91}}}, "structure": {"cell": {"a": 4.106, "c": 19.044}, "sites": [["Ca", "4e", 0, 0, 0.1292], ["Pt", "4e", 0, 0, 0.306], ["Pt", "4f", 0, 0.5, 0.5], ["P", "2c", 0, 0.5, 0.25], ["P", "4e", 0, 0, 0.4258]], "relaxed_in": "r²SCAN", "starting_structure": "a calculated one, made by putting other elements into a structure from the Materials Project or the Crystallography Open Database and relaxing it with the learned potential PET-OMat"}, "ground_state": {"method": "r²SCAN", "program": "dft", "energy_above_hull_meV_per_atom": 12, "magnetic_order": "none"}, "notes_on_the_results": {"notes": ["In 10²¹ V/m², Vzz comes out as +36.5 (asymmetry 0.51) at Pt1 and +6.11 (asymmetry 0.07) at Pt2. That isn't given as a value, since it's what is left of large parts that cancel, on which our codes have disagreed.", "At P1 and P2, a coarser mesh of k-points may change the gradient by up to a quarter, or by 0.04 × 10²¹ V/m² where it is small.", "Where the asymmetry is near 1, Vzz's sign and axis say little."]}, "run_times": {"this_property": ["r²SCAN single point with electric field gradients (9 atoms, 2,352 k-points): 18 s on 16 vCPUs (AMD EPYC).", "r²SCAN single point with electric field gradients (9 atoms, 1,152 k-points): 32 s on 4 vCPUs (AMD EPYC).", "Together these used 6.9 vCPU-minutes."]}}